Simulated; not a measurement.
{"formula": "KLuS2", "space_group": "R-3m", "property": "lattice thermal conductivity", "of": {"temperature_K": 300}, "method": {"name": "the phonons' Boltzmann equation with three-phonon, four-phonon and isotope scattering, and wave-like tunnelling between branches, on forces from r²SCAN", "program": "The DFT code, phono3py 4.13 and FourPhonon 1.3, with our own scripts for the force constants", "known_error": "In our test of r²SCAN near 300 K on 44 crystals that are bonded in three dimensions, it lay typically 13% above single crystals' measured values and 50% above polycrystals', and one in ten was off by a factor of 2."}, "notes": ["The conductivity is a mean over directions, for the perfect lattice as it is at 0 K, whether or not that survives to this temperature.", "The force constants were fitted to the forces in 108 randomly displaced supercells, with Born charges found by perturbation theory with r²SCAN.", "The strongest bonds set the cubic forces' share, which says little of a loosely held atom.", "The carriers' medians are weighted by the heat that each mode carries, and that of the free path needn't be the product of the other two. These medians follow whichever modes still carry the heat, so more scattering can raise them.", "The carriers' speed along a direction is only its part that way, and the figures that name no direction are of the mean.", "Branches are counted from the lowest at each wavevector.", "The phonons' mesh has 3,969 wavevectors, and a listed mode's share of the heat is that of all its equivalent wavevectors together. The modes nearest Γ also stand for the longer waves that the mesh misses, so their shares, and those of the lowest frequencies, depend on the mesh.", "Tunnelling between branches is in the conductivity, and is left out of the shares of the heat and of the medians.", "The grains' walls are taken to scatter every phonon. The values by axis within one grain include tunnelling.", "Wavevectors q are in the reciprocal axes of the conventional cell.", "The remaining notes are on the crystal's structure and ground state.", "The gap in r²SCAN is typically 20 to 30% too narrow, by our tests."], "caution": "Some of these results are doubtful; see the notes after them.", "structure": {"cell": {"a": 3.952, "c": 21.904}, "sites": [["K", "3a", 0, 0, 0], ["Lu", "3b", 0, 0, 0.5], ["S", "6c", 0, 0, 0.2331]], "relaxed_in": "r²SCAN", "starting_structure": "a measured one from the Crystallography Open Database"}, "values": {"conductivity_W_per_m_K": 5.0, "conductivity_by_axis_W_per_m_K": {"a": 6.1, "b": 6.1, "c": 2.8}, "isotopically_pure_conductivity_W_per_m_K": 5.0, "conductivity_in_100_nm_grains_W_per_m_K": 3.4, "conductivity_by_axis_within_one_100_nm_grain_W_per_m_K": {"a": 4.4, "b": 4.4, "c": 1.5}, "frequency_below_which_heat_is_carried_in_100_nm_grains_cm-1": {"50%": 73, "90%": 137}, "percent_of_heat_by_the_lowest_three_branches_in_100_nm_grains": 80, "lattice_thermal_diffusivity_mm2_per_s": 3.2, "isochoric_heat_capacity_MJ_per_m3_K": 1.57, "heat_carriers": {"median_free_path_nm": 28, "median_speed_km_per_s": 2.2, "median_lifetime_ps": 12, "percent_of_heat_capacity_that_carries_half_the_heat": 2.5}, "heat_carriers_along_the_best_direction": {"median_speed_km_per_s": 1.6, "median_lifetime_ps": 12, "percent_of_heat_capacity_that_carries_half_the_heat": 2.0}, "heat_carriers_along_the_worst_direction": {"median_speed_km_per_s": 1.7, "median_lifetime_ps": 31, "percent_of_heat_capacity_that_carries_half_the_heat": 0.22}, "frequency_below_which_heat_is_carried_cm-1": {"50%": 62, "90%": 123}, "percent_of_heat_by_frequency_cm-1": {"0 to 20": 11, "20 to 40": 18, "40 to 60": 19, "60 to 80": 19, "80 to 100": 16, "100 to 120": 5, "120 to 140": 4, "140 to 160": 2, "160 to 180": 0, "over 180": 5}, "percent_of_heat_by_branch": {"1": 24, "2": 29, "3": 33, "4": 4, "5": 3, "6": 2, "7 to 12": 5}, "modes_that_carry_the_most_heat": [{"branch": 3, "at": "q = (1/21, 0, 0)", "equivalent_wavevectors": 6, "frequency_cm-1": 22, "speed_km_per_s": 4.8, "lifetime_ps": 66, "percent_of_heat": 3.3}, {"branch": 2, "at": "q = (1/21, 0, 1/3)", "equivalent_wavevectors": 6, "frequency_cm-1": 18, "speed_km_per_s": 2.7, "lifetime_ps": 190, "percent_of_heat": 3.0}, {"branch": 1, "at": "q = (0, 1/21, 1/3)", "equivalent_wavevectors": 6, "frequency_cm-1": 19, "speed_km_per_s": 2.7, "lifetime_ps": 170, "percent_of_heat": 2.8}, {"branch": 3, "at": "q = (0, 0, 1/3)", "equivalent_wavevectors": 2, "frequency_cm-1": 22, "speed_km_per_s": 4.2, "lifetime_ps": 120, "percent_of_heat": 2.0}, {"branch": 2, "at": "q = (1/21, 0, 0)", "equivalent_wavevectors": 6, "frequency_cm-1": 13, "speed_km_per_s": 2.9, "lifetime_ps": 90, "percent_of_heat": 1.7}, {"branch": 1, "at": "q = (1/21, 0, 1/3)", "equivalent_wavevectors": 6, "frequency_cm-1": 16, "speed_km_per_s": 2.3, "lifetime_ps": 140, "percent_of_heat": 1.6}, {"branch": 3, "at": "q = (0, 2/21, 1/3)", "equivalent_wavevectors": 6, "frequency_cm-1": 44, "speed_km_per_s": 4.1, "lifetime_ps": 41, "percent_of_heat": 1.1}, {"branch": 3, "at": "q = (0, 1/21, 1/3)", "equivalent_wavevectors": 6, "frequency_cm-1": 28, "speed_km_per_s": 4.0, "lifetime_ps": 33, "percent_of_heat": 1.1}], "heat_capacity_weighted_anharmonic_linewidth_percent_of_frequency": 1.7, "cubic_forces_at_classical_thermal_displacements_percent_of_harmonic": 19, "four_phonon_percent_of_heat_carrying_phonons_scattering": 8, "tunnelling_percent_of_conductivity": 2}, "ground_state": {"method": "r²SCAN", "program": "dft", "energy_above_hull_meV_per_atom": 0, "magnetic_order": "none"}, "notes_on_the_results": {"notes": ["The conductivity would be 9% higher without four-phonon scattering, and 3% lower in the relaxation-time approximation.", "Our own correction for the longest sound waves, which phono3py's mesh samples poorly, gives 7% of the conductivity.", "By the fitted force constants, the lowest optical mode at Γ is 101 cm⁻¹, moving the atoms mostly perpendicular to c, with 78% of its kinetic energy on K and 22% on Lu; and the lowest mode of the waves that double the cell, at q = (0, 0, 3/2), is 40 cm⁻¹, moving the atoms mostly perpendicular to c, with 81% of its kinetic energy on Lu and 19% on S. Under 40 cm⁻¹ the fit can be off by tens of cm⁻¹, and can hide a weak instability. A mode can be low because its atoms are heavy, so these shares needn't show which atom is held most loosely.", "A separate calculation of its harmonic spectrum, by frozen waves, found no imaginary mode at its own wavevectors."]}, "run_times": {"this_property": ["Drawing of randomly displaced supercells: 1 s on 4 vCPUs (Intel Xeon).", "r²SCAN single point, 14 runs: from 14 s (32 atoms, 12 k-points) to 25 s (32 atoms, 24 k-points) on 16 vCPUs (AMD EPYC), summing to 4.1 min.", "r²SCAN single point, 98 runs: from 8 s (16 atoms, 2×2×2 k-mesh) to 48 s (24 atoms, 18 k-points) on 4 vCPUs, summing to 40 min.", "r²SCAN DFPT permittivity and Born charges with their ground state (4 atoms, 108 k-points, further k-points of its own for the field's response): 23 s on 4 vCPUs (Intel Xeon).", "phono3py and FourPhonon, phonon Boltzmann transport with three-phonon scattering and randomly sampled four-phonon processes, after a fit of force constants to given forces (4 atoms, 3,969 three-phonon q-points): 5.0 min on 16 vCPUs (Intel Xeon).", "Together these used 5.1 vCPU-hours."]}}